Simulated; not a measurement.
{"formula": "WC", "space_group": "P-6m2", "property": "sound speeds, the Debye temperature, and rough estimates of the thermal conductivity", "method": {"name": "Christoffel's equation for sound, starting from the crystal as relaxed in revTPSS", "program": "VASP 6.6.1", "run_in": "revTPSS", "by_quantity": ["Debye temperature, longitudinal speed of sound, transverse speed of sound: revTPSS, from the elastic constants"], "in_general": "The elastic constants, from strained cells in the ground state's own method, give the speeds and the Debye temperature. Cahill's model gives the conductivity of a glass, and Slack's formula a rough one for the crystal, with no scattering calculated and the anharmonicity guessed from Poisson's ratio. In our test on 51 measured crystals, with r²SCAN's elastic constants, Slack's was typically off by a factor of 2.6, either way. The ground state's own program gives the stresses. Our own scripts fit the elastic constants to them, and apply the published formulas."}, "values": {"longitudinal_sound_speed_of_a_polycrystal_in_km/s": 7.14, "shear_sound_speed_of_a_polycrystal_in_km/s": 4.35, "Debye_mean_of_the_sound_speeds_in_km/s": 4.79, "highest_sound_speed_in_any_direction_in_km/s": 7.88, "lowest_sound_speed_in_any_direction_in_km/s": 3.95, "acoustic_impedance_of_a_polycrystal_in_MRayl": 112.5, "Debye_temperature_from_the_elastic_constants_in_K": 655, "least_lattice_thermal_conductivity_at_300_K_by_Cahill's_model_in_W/(m_K)": 1.44, "lattice_thermal_conductivity_at_300_K_by_Slack's_formula_in_W/(m_K)": null}, "structure": {"cell": {"a": 2.899, "c": 2.836}, "sites": [["W", "1a", 0, 0, 0], ["C", "1d", "1/3", "2/3", 0.5]], "relaxed_in": "revTPSS", "starting_structure": "a measured one from the Crystallography Open Database"}, "notes_on_the_results": {"notes": ["Sound, from the elastic constants by VASP's revTPSS: in a polycrystal 7.14 km/s lengthwise and 4.35 in shear, from a bulk modulus of 406 GPa, a shear modulus of 298 GPa and a density of 15.75 g/cm³. Its acoustic impedance is 112.5 MRayl.", "The three waves' speeds in km/s are 6.83, 4.56 and 3.95 along a; 7.88, 4.56 and 4.56 along c. Over all directions they range from 3.95 to 7.88.", "Debye temperature: 655 K, from a mean speed of 4.79 km/s, which is over the single crystal's directions and weights the slowest waves most.", "Cahill's model gives 1.44 W/(m K) at 300 K for the conductivity that its lattice would have as a glass, which is roughly the least that it could have.", "In revTPSS it is a metal, whose electrons carry and scatter heat, so Slack's estimate is left out."]}, "run_times": {"this_calculation": ["The learned potential PET-OMat, finite-difference Hessian to precondition DFT's relaxation, 4 runs (2 atoms): 1 to 8 s each on 4 vCPUs (AMD EPYC), summing to 17 s.", "VASP, revTPSS relaxation in a fixed cell for the elastic constants, 2 runs (2 atoms, 22,736 k-points, 1 step): 56 to 72 s each on 16 vCPUs.", "VASP, revTPSS relaxation in a fixed cell for the elastic constants, 2 runs (2 atoms, 22,736 k-points): 5.8 min (3 steps) and 7.1 min (2 steps) on 32 vCPUs.", "Together these used 7.5 vCPU-hours."]}}